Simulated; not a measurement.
{"formula": "HgCdGeO4", "space_group": "Cmcm", "property": "Bader charges", "method": {"name": "r²SCAN, with Bader's analysis of the density", "program": "our DFT code", "known_error": "In our tests on over 100 crystals, our DFT code's and VASP's mean charges of an element differed by 0.01 e in the median, and by about 0.3 e at most, in perchlorates, where our DFT code's match a calculation with all the electrons."}, "notes": ["Sites are numbered by element in the order of the structure's list, and are given only where an element's atoms differ by 0.05 e or more.", "A Bader charge is not an oxidation state: in a salt it's usually smaller, and in an alloy it also counts how the atoms share the space.", "Our own script averages the atoms' charges, and gives any maximum of the density on a bond between two like atoms of a non-metal or metalloid to those atoms.", "The values leave out spin–orbit coupling.", "The remaining notes are on the crystal's structure and ground state.", "The gap of an oxide of Zn, Cd, In or tetravalent Sn in r²SCAN is often half the real one."], "values": {"mean_charges_e": {"Hg": 1.05, "Cd": 1.39, "Ge": 2.42, "O": -1.22}, "charges_of_unlike_sites_e": {"O1": -1.17, "O2": -1.26}, "mean_basin_volumes_Å3": {"Hg": 19.2, "Cd": 14.1, "Ge": 7.8, "O": 13.5}}, "structure": {"cell": {"a": 5.908, "b": 9.541, "c": 6.749}, "sites": [["Hg", "4c", 0, 0.3049, 0.25], ["Cd", "4a", 0, 0, 0], ["Ge", "4c", 0, 0.64, 0.25], ["O", "8f", 0, 0.2436, 0.548], ["O", "8g", 0.2386, 0.5288, 0.25]], "relaxed_in": "r²SCAN", "starting_structure": "a calculated one from the Alexandria database"}, "ground_state": {"method": "r²SCAN", "program": "our DFT code", "energy_above_hull_meV_per_atom": 13, "magnetic_order": "none"}, "run_times": {"this_property": ["Our DFT code, r²SCAN single point with Bader charges (14 atoms, 192 k-points): 36 s on 4 vCPUs (Intel Xeon)."]}}